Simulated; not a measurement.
{"formula": "Y6TeSe2S3", "space_group": "C2/m", "property": "orbital make-up of the electronic states", "method": {"name": "r²SCAN, with Löwdin's projections of the states", "program": "our DFT code", "known_error": "In our tests on 61 crystals, our DFT code and VASP agreed within 0.05 eV on a centre and 1 point on a share nine times in ten, but another choice of orbitals often changes a share by 10 to 60% of itself, and typically moves a centre by 0.1 eV, or by 0.3 for an early metal's d and 0.7 for a metal's p."}, "notes": ["Our DFT code projects the states on free atoms' orbitals, made orthogonal by Löwdin's method, and our own script averages over energy, so counts and shares are approximate.", "A shell's centre is the mean energy of the middle 80% of its filled states, over all its element's atoms, and its marks are the means around their 10% and 90% points. Its count includes its share of the bonds, so a formally empty shell has one too.", "Energies are from the Fermi level, and states are counted down to −17 eV. A shell may have gaps between its marks, so its centre is a mean and needn't be a level. Weight in a distant band can pull a mark far out, and the centre too.", "Densities of states are of both spins, and are converged to about 5%, except beside narrow peaks and in dips. Those at the Fermi level are averaged over about 0.1 eV, so beside a steep edge they take in its tail.", "The rest of the states lies in shells that aren't named, such as most elements' outer s, or in no orbital, as between the atoms. Most metals' empty p shells aren't projected on, so their neighbours' counts and shares take in part of that weight.", "The d shell of Y is wide enough to take in part of the neighbours' states, so its weight in the filled states and at the Fermi level can be too high.", "These states are calculated without spin–orbit coupling, which would split Se 4p and Te 5p."], "values": {"filled_shells": {"Y 4d": {"electrons_per_atom": 2.2, "centre_eV": null, "lower_mark_eV": null, "upper_mark_eV": -0.4}, "Te 5s": {"electrons_per_atom": 1.6, "centre_eV": -12.83, "lower_mark_eV": -13.0, "upper_mark_eV": -12.3}, "Te 5p": {"electrons_per_atom": 4.6, "centre_eV": -4.35, "lower_mark_eV": -6.0, "upper_mark_eV": -3.2}, "Se 4p": {"electrons_per_atom": 4.7, "centre_eV": -4.77, "lower_mark_eV": -6.0, "upper_mark_eV": -3.7}, "S 3p": {"electrons_per_atom": 4.6, "centre_eV": -5.77, "lower_mark_eV": -6.6, "upper_mark_eV": -4.7}}, "states_at_the_fermi_level_per_eV_per_atom": 0.32, "mean_states_per_eV_per_atom_in_ranges_from_the_fermi_level": {"−1.5 to 0 eV": 0.3, "−0.3 to 0 eV": 0.31, "0 to 0.3 eV": 0.42, "0 to 1.5 eV": 0.6}, "shares_at_the_fermi_level_percent": {"Y 4d": 85, "Se 4p": 3, "S 3p": 3, "Te 5p": 2, "the rest": 7}, "states_at_the_fermi_level_per_eV_per_atom_of_its_element": {"Y 4d": 0.54, "Te 5s": 0.004, "Te 5p": 0.068, "Se 4p": 0.056, "S 3p": 0.035}}, "structure": {"cell": {"a": 17.717, "b": 4.014, "c": 8.166, "beta": 104.39}, "sites": [["Y", "4i", 0.1605, 0, 0.5974], ["Y", "4i", 0.1779, 0, 0.0687], ["Y", "4i", 0.4944, 0, 0.2795], ["Te", "2a", 0, 0, 0], ["Se", "4i", 0.3322, 0, 0.6665], ["S", "2c", 0, 0, 0.5], ["S", "4i", 0.3354, 0, 0.17]], "relaxed_in": "r²SCAN", "starting_structure": "a calculated one from the Alexandria database"}, "ground_state": {"method": "r²SCAN", "program": "our DFT code", "energy_above_hull_meV_per_atom": 26, "magnetic_order": "none"}, "notes_on_the_results": {"notes": ["Part of Y 4d lies far down, among the s bands, which pull its lower mark down to −10.8 eV, and can pull its centre too, which comes out at −3.78 eV, so neither is given as a value.", "Within 1.5 eV of the Fermi level the density of states, per eV and atom and averaged over about 0.1 eV, is highest (0.92) at the upper end of that range. Within 1.5 eV of the Fermi level it is lowest (0.16) at the lower end of that range."]}, "run_times": {"this_property": ["Our DFT code, r²SCAN single point with density of states (12 atoms, 405 k-points, 2,601-point k-mesh for the density of states): 1.7 min on 16 vCPUs (AMD EPYC)."]}}